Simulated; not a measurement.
{"formula": "LiWSb2O8", "space_group": "Cmmm", "property": "magnetic ground state among collinear orders", "method": {"name": "r²SCAN+U (U = 3 eV on W)", "program": "dft", "known_error": "On oxides and halides with a U in our tests, it told rightly whether a magnet has a net moment or is an antiferromagnet in 158 of 184, missed measured ordered moments by 0.3 μB on average, and gave an order to 10 of 11 that really have none. Its competing phases and elements may have used any of our builds. Put on one zero, their energies agreed within 0.13 meV per atom in nine of ten, but about one magnetic run in fifty ended in another state."}, "notes": ["The moments are spins alone, and a site's is that within a sphere whose radius is about 0.4 of its atom's shortest bond. That holds only a third to three quarters of a 4d or 5d ion's spin.", "The values with spin–orbit coupling rest on a further run, with no atom moved and the spins started along c. All the others leave it out.", "The gap in r²SCAN+U may be too narrow, but a U on Mo or W can also open a gap in a crystal that is really a metal.", "The magnetic orders were compared without spin–orbit coupling, which is strong on W, and can change which is lowest.", "A U can give moments to a compound with one d electron that really has none, as it does the metal SrVO₃, and VO₂, whose ions really pair."], "caution": "Some of these results are doubtful; see the notes after them.", "structure": {"cell": {"a": 6.594, "b": 6.697, "c": 6.141}, "sites": [["Li", "2a", 0, 0, 0], ["W", "2d", 0, 0, 0.5], ["Sb", "4l", 0, 0.5, 0.2427], ["O", "4i", 0, 0.3074, 0], ["O", "4j", 0, 0.3045, 0.5], ["O", "8o", 0.2044, 0, 0.2738]], "relaxed_in": "r²SCAN+U (U = 3 eV on W)", "starting_structure": "a calculated one from the Alexandria database"}, "values": {"magnetic_order": "antiferromagnetic", "kind_of_order_is_decided_in_this_method": true, "net_moment_μB_per_formula_unit": 0.0, "site_moments_μB": {"W": [0.43, -0.43]}, "with_spin_orbit": {"sizes_of_spin_moments_μB": {"W": 0.39}}, "without_it_on_the_same_k_points": {"sizes_of_spin_moments_μB": {"W": 0.43}}, "list_of_orders": [{"order": "the ground state's order (spins opposed in all of the W–W pairs at 4.70 Å and all at 6.14 Å)", "energy_meV_per_magnetic_atom": -9.3}, {"order": "spins opposed in all of the W–W pairs at 4.70 Å and none at 6.14 Å", "energy_meV_per_magnetic_atom": -8.8}, {"order": "spins opposed in half of the W–W pairs at 4.70 Å and all at 6.14 Å", "energy_meV_per_magnetic_atom": -8.1}, {"order": "spins opposed in half of the W–W pairs at 4.70 Å and none at 6.14 Å", "energy_meV_per_magnetic_atom": -7.8}, {"order": "parallel spins", "energy_meV_per_magnetic_atom": 0}]}, "ground_state": {"method": "r²SCAN+U", "program": "dft", "energy_above_hull_meV_per_atom": 91}, "notes_on_the_results": {"notes": ["By their coarse meshes of k-points, the list's energies can be several meV off.", "Spins are opposed in all of the W–W pairs at 4.70 Å and in all at 6.14 Å.", "This is the lowest state found from seven collinear starts. The list's distances and energies, per W, are from rougher runs with fewer k-points, on the structure relaxed from parallel spins. With the full k-points, and relaxed only where that promised a gain, this state lies 9.9 meV per W below parallel spins. Relaxing this order promised next to no gain, so its structure is the one to which the parallel start relaxed. The list leaves out further states, from +0.5 up. In the list, the state at 0 is a metal.", "The electrons with a U may settle in several states, and this is the lowest that a search found in this cell."]}}